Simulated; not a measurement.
{"formula": "YCo2Si2", "space_group": "I4/mmm", "property": "shifts of the vibrations at Γ with pressure", "method": {"name": "harmonic modes at Γ, from force constants by perturbation theory in r²SCAN, in cells with 2% less and more volume, with the shape and atoms relaxed", "program": "The DFT code, with our own scripts for the modes and their slopes", "known_error": "In our only test on a metal, Sb, the slope was nearly twice the measured one, while in 14 insulators without moments, half of 62 measured slopes, all under 10 cm⁻¹ per GPa, were met within 0.4."}, "notes": ["A Grüneisen parameter is −d ln ν/d ln V, and a slope is that times the frequency over the bulk modulus, both at zero pressure and 0 K.", "In our tests on 20 non-magnetic metals in r²SCAN, 1.5 times the k-points along each axis changed the highest line's Grüneisen parameter by 3% or less in 18, and by 10 and 14% in the other two.", "In our tests, two codes' Grüneisen parameters differed by up to 0.15 for lines above 170 cm⁻¹, and mostly by up to 0.4 for those from 90 to 150, and none under 90 was compared.", "The k-points can move a metal's low modes far: in our tests a denser mesh raised one by half in one metal, and made a large imaginary one real in another."], "caution": "Some of these results are doubtful; see the notes after them.", "values": {"highest_mode_slope_cm-1_per_GPa": 5.8, "highest_mode_gruneisen_parameter": 2.21, "least_gruneisen_parameter_of_modes_from_50_cm-1": 1.13, "modes": [{"frequency_cm-1": 177, "symmetry": "Eu", "allowed_in": "infrared", "gruneisen_parameter": 1.98, "slope_cm-1_per_GPa": 2.2, "kinetic_energy_and_motion": "Y 64%, Co 33%"}, {"frequency_cm-1": 180, "symmetry": "A2u", "allowed_in": "infrared", "gruneisen_parameter": 2.05, "slope_cm-1_per_GPa": 2.4, "kinetic_energy_and_motion": "Y 66%, Co 27%"}, {"frequency_cm-1": 238, "symmetry": "B1g", "allowed_in": "Raman", "gruneisen_parameter": 1.43, "slope_cm-1_per_GPa": 2.2, "kinetic_energy_and_motion": "Co 100%"}, {"frequency_cm-1": 242, "symmetry": "Eg", "allowed_in": "Raman", "gruneisen_parameter": 1.13, "slope_cm-1_per_GPa": 1.8, "kinetic_energy_and_motion": "Co 71%, Si 29%"}, {"frequency_cm-1": 366, "symmetry": "A2u", "allowed_in": "infrared", "gruneisen_parameter": 1.25, "slope_cm-1_per_GPa": 2.9, "kinetic_energy_and_motion": "Si 71%, Co 28%; stretches Co–Si"}, {"frequency_cm-1": 393, "symmetry": "Eu", "allowed_in": "infrared", "gruneisen_parameter": 1.4, "slope_cm-1_per_GPa": 3.5, "kinetic_energy_and_motion": "Si 75%, Co 23%; stretches Co–Si"}, {"frequency_cm-1": 403, "symmetry": "Eg", "allowed_in": "Raman", "gruneisen_parameter": 1.41, "slope_cm-1_per_GPa": 3.6, "kinetic_energy_and_motion": "Si 71%, Co 29%; stretches Co–Si"}, {"frequency_cm-1": 408, "symmetry": "A1g", "allowed_in": "Raman", "gruneisen_parameter": 2.21, "slope_cm-1_per_GPa": 5.8, "kinetic_energy_and_motion": "Si 100%"}], "bulk_modulus_GPa": 156, "percent_change_of_axes_for_1_percent_of_volume": {"a": 0.31, "c": 0.39}}, "structure": {"cell": {"a": 3.851, "c": 9.733}, "sites": [["Y", "2a", 0, 0, 0], ["Co", "4d", 0, 0.5, 0.25], ["Si", "4e", 0, 0, 0.3704]], "relaxed_in": "r²SCAN", "starting_structure": "a calculated one from the Materials Project"}, "ground_state": {"method": "r²SCAN", "program": "dft", "energy_above_hull_meV_per_atom": 0, "magnetic_order": "none"}, "notes_on_the_results": {"notes": ["If it's really a metal, free electrons largely hide the infrared lines.", "A separate calculation of its harmonic spectrum, by frozen waves, found no imaginary mode at its own wavevectors."]}, "run_times": {"this_property": ["r²SCAN relaxation in a fixed cell, 5 runs (5 atoms, 1,200 k-points): from 10 s (1 step) to 15 s (3 steps) on 4 vCPUs (AMD EPYC), summing to 65 s.", "r²SCAN DFPT Γ-point phonons with their ground state, 3 runs (5 atoms, 1,200 k-points): 1.8 to 2.1 min each on 16 vCPUs (AMD EPYC), summing to 5.9 min.", "Together these used 99 vCPU-minutes."]}}